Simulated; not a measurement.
{"formula": "NiPdSi", "space_group": "P-62m", "property": "Seebeck coefficient against doping and temperature", "of": {"carriers": "electrons"}, "method": {"name": "Boltzmann equation at a constant relaxation time, on r²SCAN's bands with spin–orbit coupling", "program": "The DFT code and BoltzTraP2 26.3.1", "known_error": "In our tests on six undoped semimetals at 300 K, it had the wrong sign in four, and missed the measured coefficients by 9 to 177 μV/K. In later tests with the DFT code on ScAs and WSi₂, whose bands overlap by over 1 eV, it had the right signs, and missed their small coefficients by up to 7 μV/K. Our only test on a doped crystal whose bands overlap by over 0.1 eV in r²SCAN was Cu₃SbSe₄, which is really a semiconductor, and there it missed measured coefficients by up to 340 μV/K."}, "notes": ["Each mass is that of one parabolic band with as many electrons and the same conductivity or Seebeck coefficient. Those are of the electrons alone, and count the undoped crystal's own among them.", "The values without an axis are for grains of all orientations side by side.", "While one sign of carrier conducts, the coefficient depends on how the relaxation time changes with energy, and not on its length. The second set of values has scattering in proportion to the density of states, which in doped crystals missed measurements by more, nearly always falling short, and sometimes had the wrong sign. Among undoped semimetals it had the measured sign in CoSi, NbP, NbAs, TaAs and ScAs, but on r²SCAN's bands not in Fe₂VAl.", "Doping only moves the Fermi level in the static crystal's bands, which is crude at 10²¹ per cm³. Phonon drag and polarons are left out, and whether the crystal can be so doped or so heated isn't calculated.", "The remaining notes are on the crystal's structure and ground state.", "A real form can lie above another if it is made at high pressure or temperature. DFT can also misrank two forms, as r²SCAN puts rutile above anatase, and hcp Co above bcc."], "caution": "Some of these results are doubtful; see the notes after them.", "structure": {"cell": {"a": 6.07, "c": 3.507}, "sites": [["Ni", "3f", 0.2523, 0, 0], ["Pd", "3g", 0.5989, 0, 0.5], ["Si", "1b", 0, 0, 0.5], ["Si", "2c", "1/3", "2/3", 0]], "relaxed_in": "r²SCAN", "starting_structure": "a calculated one from the Materials Project"}, "values": {"net_doping_per_cm3": [1e+18, 1e+19, 1e+20, 1e+21], "seebeck_coefficient_microvolt_per_K": {"300 K": [10, 10, 10, 11], "600 K": [18, 18, 18, 18], "900 K": [23, 23, 23, 21]}, "seebeck_coefficient_with_scattering_by_density_of_states_microvolt_per_K": {"300 K": [0, 0, 1, 1], "600 K": [-5, -6, -6, -9], "900 K": [-17, -17, -17, -21]}, "seebeck_coefficient_by_axis_microvolt_per_K": {"a": {"300 K": [5, 5, 5, 4], "600 K": [9, 9, 9, 6], "900 K": [10, 10, 9, 5]}, "c": {"300 K": [17, 18, 18, 23], "600 K": [34, 34, 35, 41], "900 K": [45, 45, 46, 52]}}, "conductivity_over_relaxation_time_1e18_per_ohm_m_s": {"300 K": [280, 280, 280, 260], "600 K": [280, 280, 280, 260], "900 K": [280, 280, 280, 260]}, "conductivity_over_relaxation_time_by_axis_1e18_per_ohm_m_s": {"a": {"300 K": [260, 260, 260, 250], "600 K": [260, 260, 260, 260], "900 K": [270, 270, 270, 260]}, "c": {"300 K": [320, 320, 320, 280], "600 K": [310, 310, 310, 270], "900 K": [300, 300, 300, 260]}}, "undoped_seebeck_coefficient_microvolt_per_K": {"300 K": 10, "600 K": 18, "900 K": 23}, "undoped_seebeck_coefficient_with_scattering_by_density_of_states_microvolt_per_K": {"300 K": 0, "600 K": -5, "900 K": -17}, "undoped_seebeck_coefficient_by_axis_microvolt_per_K": {"a": {"300 K": 5, "600 K": 9, "900 K": 10}, "c": {"300 K": 17, "600 K": 34, "900 K": 45}}, "undoped_conductivity_over_relaxation_time_1e18_per_ohm_m_s": {"300 K": 280, "600 K": 280, "900 K": 280}, "undoped_conductivity_over_relaxation_time_by_axis_1e18_per_ohm_m_s": {"a": {"300 K": 260, "600 K": 260, "900 K": 270}, "c": {"300 K": 320, "600 K": 310, "900 K": 300}}, "undoped_carriers_of_each_sign_per_cm3": {"300 K": 2.2e+21, "600 K": 2.2e+21, "900 K": 2.3e+21}, "fermi_level_above_the_conduction_band_bottom_eV": {"300 K": [0.79, 0.79, 0.8, 0.85], "600 K": [0.8, 0.8, 0.8, 0.85], "900 K": [0.81, 0.81, 0.81, 0.86]}, "conductivity_mass_in_electron_masses": {"300 K": [0.48, 0.48, 0.48, 0.49], "600 K": [0.48, 0.48, 0.48, 0.49], "900 K": [0.49, 0.49, 0.49, 0.5]}, "seebeck_mass_in_electron_masses": {"300 K": [0.87, 0.87, 0.88, 0.9], "600 K": [0.88, 0.88, 0.88, 0.9], "900 K": [0.89, 0.89, 0.89, 0.9]}, "overlap_of_these_bands_eV": 1.15}, "ground_state": {"method": "r²SCAN", "program": "dft", "energy_above_hull_meV_per_atom": 41, "magnetic_order": "none"}, "notes_on_the_results": {"notes": ["The undoped crystal's own electrons and holes change the coefficient by 10 μV/K or more up to 10²¹ per cm³ at 300 K, up to 10²¹ at 600 K and up to 10²¹ at 900 K, and the second set's often at heavier doping and lower temperature too. Those values, of which some even have their sign reversed, hang on the overlap, and on giving electrons and holes the same relaxation time.", "The bands have an overlap of 1.15 eV, against an overlap of 1.07 eV without spin–orbit coupling. A narrow gap or an overlap can change much with the method, and these results with it.", "Within 0.3 eV of their bottom, the conduction bands have minima at a point near k = (0, 0, 0.15) (2 valleys, with one spin), at a point near k = (0, 0, 0.14) (2 valleys, with one spin, 0.04 eV higher), at Γ (one valley, 0.09 eV higher) and at a point near k = (0, 0, 0.11) (2 valleys, 0.18 eV higher). Here k is in the reciprocal axes of the conventional cell. Valleys with a barrier of under 15 meV between them count as one. Where the coupling parts the spins, a valley that is named for a point may lie beside it.", "BoltzTraP2 interpolated the bands from 734 k-points that symmetry leaves distinct, and misses further points in and around the overlap by about 4 meV.", "If the real crystal has a gap, even HSE06 may leave it too narrow or closed, since the structure was relaxed without one, which can move the bonds that set it.", "The undoped values hang on the overlap, and the coefficient above all on the assumption that electrons and holes have the same relaxation time. At 600 and 900 K the two sets disagree even in its sign, so the bands alone don't settle it.", "No doping that was calculated gives the coefficient the carriers' own sign, so they have no power factor.", "The remaining notes are on the crystal's structure and ground state.", "The crystal lies 41 meV per atom above another structure of this formula, one built by analogy with a form of NiPdGe, in space group P4/nmm."]}, "run_times": {"this_property": ["r²SCAN+SOC single point with band energies, 4 runs (9 atoms, 588 k-points): from 35 s (bands at 42 k-points) to 70 s (bands at 257 k-points) on 16 vCPUs (AMD EPYC), summing to 3.8 min.", "BoltzTraP2, band interpolation and Boltzmann transport (9 atoms, 28 bands, 734 irreducible k-points): 95 s on 4 vCPUs (AMD EPYC).", "BoltzTraP2, band interpolation and search for valleys (9 atoms, 28 bands, 734 irreducible k-points): 51 s on 4 vCPUs (AMD EPYC).", "Together these used 71 vCPU-minutes."]}}